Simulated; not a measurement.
{"title": "COF₂ breaking its C–F bond, on bare wurtzite ZnO(10-10)", "sort": "an etchant's dissociation", "process": "chemical etching, by neutral molecules or atoms in a vacuum, with no ions, light or solvent", "equation": "the surface + COF₂(g) → COF (on 1 O and 1 Zn) + F (on 2 Zn)", "notation": "A star marks an atom that is bound to the rest of the solid, a dot a dangling bond, and (g) one molecule or atom in the gas.", "surface": "bare wurtzite ZnO(10-10).", "molecules": ["COF₂, carbonyl fluoride"], "series": [{"series": "A molecule breaks one of its bonds on a bare surface (the surface: bare wurtzite ZnO(10-10))", "what_changes": "the etchant", "here": "COF₂"}, {"series": "A molecule breaks one of its bonds on a bare surface (the etchant: COF₂)", "what_changes": "the surface and its site", "here": "bare wurtzite ZnO(10-10)"}], "method": {"slab": "The slab was cut from the bulk crystal, with 4 bilayers, of which the lowest 2 are held. Its back is bare and relaxed. For this record DFT relaxed all but the 64 held atoms of the slab's 128 (Zn₆₄O₆₄), in a periodic cell of 12.90 by 10.39 Å at 90° (1.34 nm²) that is 25 Å high. The cell's sides and the held atoms' places were set beforehand, with our DFT code, another plane-wave PAW code.", "dft": "Plane-wave PAW DFT in VASP 6.6.1, with a cutoff of 500 eV, the Γ point alone, Gaussian smearing of 0.01 eV and a dipole correction. Each gas is one molecule in a box, at the same cutoff. The PAW datasets are VASP's C_GW_new, F_GW_new, O_GW_new and Zn_GW, whose projectors are applied in real space on slabs. Structures were converged on r²SCAN+rVV10's own forces, to 0.03 eV/Å unless a doubt says otherwise, by our optimiser, in which a learned potential only chooses the next point. Each energy is then a single point from a fresh start, with its total moment held at a whole number. Where a closed shell on a slab had orbitals that polarise easily, or a narrow gap, a start with opposed moments was tried too, and a triplet if that won, if the gap was narrow or, in r²SCAN+rVV10, if one atom had filled and empty levels close together. A molecule with a small gap was tried at other total moments. Other methods began from r²SCAN+rVV10's moments, and on a slab kept an open shell's total. The lowest state is given, and that search can miss a lower one. The values in HSE06-D3(BJ), rev-vdW-DF2 and RPBE are such single points on r²SCAN+rVV10's structures, and not those methods' own minima or saddles. RPBE has no dispersion term, so can put a state that dispersion binds, as it does a large adsorbed molecule, far too high. Short launches in RPBE start each run, seed its spins, and print the charges of r²SCAN+rVV10's orbitals, which they then hold still. Their energies and forces, of which VASP can warn, aren't used. HSE06's exact exchange is on VASP's coarser grid (PRECFOCK = Fast), which by an estimate puts about 1% of such cases off by 0.02 to 0.05 eV, or over 10% of a small value.", "search": "Paths were searched with the potential PET-MAD (PET-MAD-S 1.6, learned from r²SCAN without spin), with D3(BJ) added. From 3 choices of reacting atoms it relaxed 107 poses with the bonds half made, tried to climb from 13 of them to saddles, and drove the bonds from 10 other starts, and found 15 paths, repeats included. 5 of the lowest paths were then tried in DFT. The record gives one that runs downhill from the gas if there is one, and otherwise the lowest, preferring those without side reactions. Each saddle has a negative curvature in DFT, and was followed down on both sides. A lower path, or another reaction altogether, may exist. Any barrier between the gas and the path's start wasn't searched for in DFT. Beside those counts, a second search from 34 new starts, with another learned potential, offered DFT two further paths. The lowest product was sought from poses of the whole gas, and then by 201 relaxations in another learned potential, with the fragments set down at random sites or as in like cases' products. DFT relaxed 3 of the forms that those searches gave. The times that are listed leave out those searches' runs on the potentials.", "zero_point_terms": "They are harmonic, from the vibrations of 10 atoms at and around the reacting bonds, with all the others held. DFT's are from central differences of 0.03 Å, which soften the turning of an X–H, so that a free H₂'s or HF's reads up to about 200i cm⁻¹. "}, "known_errors": ["This sort of step hasn't been checked against measurements. Where 17 saddles from the same search were set against experiments, mostly for small molecules on silicon and metals, r²SCAN+rVV10's energy from the gas was off by 0.38 eV on average (70% of their mean size), and too low in 16. These checks, and any counts of repeated searches, are from calculations in our DFT code, another code. The quickest 26 of 28 steps that were searched afresh in both codes had the same sort of outcome, though in one a search found only a part of the path. Their r²SCAN+rVV10 barriers and other energies differed by a mean 0.018 eV (under 2%), and by at most 0.05 eV but for two reaction energies (0.13 and 0.28 eV), whose searches probably found different products. The other 2 weren't compared.", "In a random 44 steps with a whole barrier, a harder search from another seed moved that by a mean 0.04 eV (3%), and lowered no highest saddle by over 0.05 eV, but in two it found only a barrier 0.3 or 0.5 eV (5 or 48%) higher. Of eight with a partial or stray path, it lowered one by 1.05 eV (75% of those barriers' mean). Of 11 with no barrier, it gave a saddle in one. ", "Energies are electronic ones, extrapolated to no smearing, with no zero-point, thermal or entropy terms and no spin–orbit coupling. They hold for this slab and coverage, and the slab's size wasn't varied for this case.", "The usual search tries only some starts, at nearby pairs of sites, so for a dissociation it can miss a much easier route, such as an attack from another side or by a farther atom."], "doubts": ["Some of these results are doubtful; see the notes after them."], "reacting_bonds": {"mechanism_searched": "One C–F bond parts. The halves were drawn towards open atoms of the surface, but are free to end anywhere, or to part further.", "site_and_mechanism": "with F drawn to Zn and C to O", "bonds_to_break": ["F131–C129"], "pairs_that_the_search_drew_together": ["Zn113–F131", "O121–C129"]}, "outcome": "One saddle was found on the path.", "values": [{"quantity": "barrier, for a later part of the step", "definition": "The energy of the saddle less that of the path's start.", "eV": {"r²SCAN+rVV10": 0.14, "HSE06-D3(BJ)": 0.26, "rev-vdW-DF2": 0.16, "RPBE": 0.21}, "agreement": "The slab's 3 methods with dispersion span 0.12 eV, or 86% of r²SCAN+rVV10's value.", "zero_point_term_to_add_eV": {"r²SCAN+rVV10": -0.02}}, {"quantity": "saddle's energy from the gas, for a later part of the step", "definition": "The energy of the saddle less that of the reactants apart. It's negative where the saddle lies below the gas's level.", "eV": {"r²SCAN+rVV10": -1.35, "HSE06-D3(BJ)": -1.14, "rev-vdW-DF2": -1.04, "RPBE": -0.25}, "agreement": "The slab's 3 methods with dispersion agree on the sign, and span 0.31 eV, or 23% of r²SCAN+rVV10's value. RPBE, without dispersion, has the same sign as r²SCAN+rVV10.", "zero_point_term_to_add_eV": {"r²SCAN+rVV10": 0.02}}, {"quantity": "reverse barrier, for a part of the step", "definition": "The energy of the saddle less that of the path's end.", "eV": {"r²SCAN+rVV10": 1.04, "HSE06-D3(BJ)": 1.1, "rev-vdW-DF2": 1.05, "RPBE": 1.34}, "agreement": "The slab's 3 methods with dispersion span 0.06 eV, or 6% of r²SCAN+rVV10's value.", "zero_point_term_to_add_eV": {"r²SCAN+rVV10": -0.01}}, {"quantity": "adsorption energy, as an adduct", "definition": "The energy of the path's start less that of the reactants apart. It's negative where the gas binds, and includes the adduct's new bond (O121–C129 at 1.45 Å). Only places near the reacting sites were searched.", "eV": {"r²SCAN+rVV10": -1.49, "HSE06-D3(BJ)": -1.41, "rev-vdW-DF2": -1.2, "RPBE": -0.47}, "agreement": "The slab's 3 methods with dispersion agree on the sign, and span 0.29 eV, or 19% of r²SCAN+rVV10's value. RPBE, without dispersion, has the same sign as r²SCAN+rVV10.", "zero_point_term_to_add_eV": {"r²SCAN+rVV10": 0.04}}, {"quantity": "adsorption energy with no adduct", "definition": "The energy of the adsorbed complex less that of the reactants apart. That is the lowest state found in which the gas has formed no such bond. This case's series take this value.", "eV": {"r²SCAN+rVV10": -0.5}}, {"quantity": "reaction energy", "definition": "The energy of the path's end less that of the reactants apart. It's negative where the step releases energy. The product is the minimum in which this path ends, and may not be the lowest.", "eV": {"r²SCAN+rVV10": -2.39, "HSE06-D3(BJ)": -2.24, "rev-vdW-DF2": -2.09, "RPBE": -1.59}, "agreement": "The slab's 3 methods with dispersion agree on the sign, and span 0.30 eV, or 13% of r²SCAN+rVV10's value. RPBE, without dispersion, has the same sign as r²SCAN+rVV10.", "zero_point_term_to_add_eV": {"r²SCAN+rVV10": 0.03}}], "notes": ["A separate search over sites and conformers found no product of this equation alone that lies more than 0.05 eV below this path's."], "states": {"about": "All of these are r²SCAN+rVV10's, unless a key names another method. An atom's number is its place in the cell, and a bonded neighbour is any atom within about 1.3 times the sum of the covalent radii, which at a saddle can be a mere contact. Energies count from the surface before the step, with any arriving gas far away. An imaginary wavenumber is from DFT's curvature along a direction that the optimiser's model gave, so its size is roughly a lower limit. Stiff vibrations are the harmonic ones above 1300 cm⁻¹, of the atoms around the reacting bonds alone. A slab's gap and edges are those of the whole thin slab at its k-points, surface states and underside included, so they aren't the material's own. Where a molecule has no bound empty level, its LUMO is a state of its box. The dipole is the whole cell's, and is positive where its positive end is on top. Bader's charges are from VASP's smooth valence density, in basins that critic2 found, and in tests lay up to 0.23 e from those of our DFT code (about 6% of Si's, and 10% of H's). ", "in_order": [{"state": "the surface before the step", "is": "a minimum", "bonded_neighbours_Å": {"Zn113": "O121 1.84, O107 1.91, O105 1.91", "O121": "Zn113 1.84, Zn99 1.91, Zn97 1.91"}, "bader_charges_e": {"Zn113": 1.22, "O121": -1.22}, "gap_eV": {"r²SCAN+rVV10": 1.23, "HSE06-D3(BJ)": 2.51}, "band_edges_from_the_vacuum_eV": {"r²SCAN+rVV10": {"highest_filled": -5.91, "lowest_empty": -4.68}, "HSE06-D3(BJ)": {"highest_filled": -6.72, "lowest_empty": -4.21}}, "dipole_e_Å": -0.02}, {"state": "the arriving gas", "is": "a molecule of COF₂", "lengths_Å": {"F131–C129": 1.32}, "stiff_vibrations_per_cm": [1967], "bonded_neighbours_Å": {"C129": "O130 1.17, F131 1.32, F132 1.32", "F131": "C129 1.32"}, "bader_charges_e": {"C129": 2.46, "F131": -0.65}, "homo_lumo_gap_eV": {"r²SCAN+rVV10": 7.49, "HSE06-D3(BJ)": 9.05}}, {"state": "the adsorbed complex", "is": "a minimum off the path, the lowest that was found with the gas whole, which may lie at another site", "energy_eV": -0.5, "lengths_Å": {"F131–C129": 1.35, "F131–Zn113": 2.55, "C129–O122": 2.39}}, {"state": "the path's start", "is": "a minimum", "energy_eV": -1.49, "lengths_Å": {"F131–C129": 1.39, "Zn113–F131": 2.99, "O121–C129": 1.45}, "stiff_vibrations_per_cm": [1398], "bonded_neighbours_Å": {"Zn113": "O107 1.88, O105 1.88, O121 1.95", "O121": "C129 1.45, Zn113 1.95, Zn97 2.07, Zn99 2.08", "C129": "O130 1.27, O121 1.45, F132 1.39, F131 1.39", "F131": "C129 1.39"}, "bader_charges_e": {"Zn113": 1.27, "O121": -1.18, "C129": 2.36, "F131": -0.67, "sum over the atoms from the gas": -0.26}, "gap_eV": {"r²SCAN+rVV10": 1.26, "HSE06-D3(BJ)": 2.54}, "dipole_e_Å": -0.4, "other_bonds_since_the_reactants": "Zn114–O130 formed"}, {"state": "the saddle", "is": "a saddle", "energy_eV": -1.35, "lengths_Å": {"F131–C129": 1.64, "Zn113–F131": 2.11, "O121–C129": 1.38}, "stiff_vibrations_per_cm": [1500], "bonded_neighbours_Å": {"Zn113": "O107 1.91, O105 1.92, O121 2.03, F131 2.11", "O121": "C129 1.38, Zn113 2.03, Zn97 2.03, Zn99 2.10", "C129": "O130 1.25, O121 1.38, F132 1.36, F131 1.64", "F131": "C129 1.64, Zn113 2.11"}, "bader_charges_e": {"Zn113": 1.32, "O121": -1.24, "C129": 2.31, "F131": -0.62, "sum over the atoms from the gas": -0.24}, "gap_eV": {"r²SCAN+rVV10": 1.27, "HSE06-D3(BJ)": 2.55}, "dipole_e_Å": -0.33, "other_bonds_since_the_reactants": "Zn114–O130 formed"}, {"state": "the path's end", "is": "a minimum", "energy_eV": -2.39, "lengths_Å": {"F131–C129": 3.26, "Zn113–F131": 1.91, "O121–C129": 1.29}, "stiff_vibrations_per_cm": [1327, 1701], "bonded_neighbours_Å": {"Zn113": "F131 1.91, O105 1.92, O107 1.95, O121 2.25", "O121": "C129 1.29, Zn97 2.21, Zn99 2.23, Zn113 2.25", "C129": "O130 1.22, O121 1.29, F132 1.32", "F131": "Zn113 1.91, Zn115 2.07"}, "bader_charges_e": {"Zn113": 1.33, "O121": -1.27, "C129": 2.4, "F131": -0.74, "sum over the atoms from the gas": -0.21}, "gap_eV": {"r²SCAN+rVV10": 1.26, "HSE06-D3(BJ)": 2.55}, "dipole_e_Å": -0.25, "other_bonds_since_the_reactants": "Zn114–O130 and Zn115–F131 formed, and Zn113–O121 parted"}]}, "structures": {"about": "Positions in Å of the reacting groups and the atoms that hold them, with the vacuum along +z. The minima and saddles are r²SCAN+rVV10's. The slab is periodic in its plane, so two bonded atoms may be printed a cell apart.", "the path's start": "Zn97 -0.12 5.24 14.41; Zn99 3.37 5.25 14.41; O105 0.05 1.93 14.41; O107 3.22 1.93 14.41; Zn113 1.64 2.70 15.06; Zn114 1.65 7.76 15.43; Zn115 4.87 2.70 15.02; O121 1.63 4.63 15.34; C129 1.66 5.13 16.70; O130 1.80 6.39 16.80; F131 2.66 4.39 17.31; F132 0.50 4.63 17.28", "the saddle": "Zn97 -0.25 5.26 14.30; Zn99 3.36 5.24 14.36; O105 0.11 1.95 14.48; O107 3.22 1.92 14.42; Zn113 1.70 2.67 15.30; Zn114 1.70 7.71 15.41; Zn115 4.86 2.70 15.03; O121 1.50 4.68 15.14; C129 1.56 5.07 16.46; O130 2.08 6.17 16.75; F131 2.37 3.74 16.98; F132 0.38 4.78 17.09", "the path's end": "Zn97 -0.19 5.24 14.32; Zn99 3.41 5.18 14.32; O105 0.11 1.99 14.51; O107 3.21 1.90 14.20; Zn113 1.76 2.36 15.41; Zn114 1.64 7.84 15.29; Zn115 4.64 2.63 15.35; O121 1.59 4.61 15.46; C129 1.51 5.23 16.58; O130 1.60 6.43 16.80; F131 3.13 2.39 16.74; F132 1.28 4.43 17.62"}, "notes_on_the_results": {"doubts": ["The path starts from an adduct, with O121–C129 formed already. No saddle was located for that, and any adsorption energy may be an adduct's."]}, "run_times": ["search for the step's paths with the learned potential PET-MAD and D3(BJ) (132 atoms): 1,727 s on 16 vCPUs (AMD EPYC).", "starts for a second search with the learned potential PET-MAD and D3(BJ) (132 atoms): 360 s on 8 vCPUs (AMD EPYC).", "searches for saddles and their ends with a learned potential, and not DFT (132 atoms): 29 s on one shared H100.", "single points on a second search's paths with the learned potential PET-MAD and D3(BJ) (132 atoms): 113 s on 4 vCPUs (AMD EPYC).", "r²SCAN+rVV10 relaxation in VASP, with the learned potential PET-MAD choosing the steps, 5 runs (128 to 132 atoms): 616 to 1,441 s each on 32 vCPUs (AMD EPYC).", "r²SCAN+rVV10 single point in VASP, after a rough start in RPBE, 8 runs (128 to 132 atoms): 552 to 1,029 s each on 32 vCPUs (AMD EPYC, Intel Xeon).", "r²SCAN+rVV10 relaxation of a molecule in VASP, with the learned potential PET-MAD choosing the steps (4 atoms): 619 s on 8 vCPUs (AMD EPYC).", "r²SCAN+rVV10 single point of a molecule in VASP, after a rough start in RPBE (4 atoms): 80 s on 8 vCPUs (AMD EPYC).", "r²SCAN+rVV10 search for saddles and their ends in VASP, with the learned potential PET-MAD choosing the steps (132 atoms): 19,772 s on 32 vCPUs (AMD EPYC).", "rev-vdW-DF2 single point of a molecule in VASP, after a rough start in RPBE (4 atoms): 43 s on 8 vCPUs (AMD EPYC).", "RPBE single point of a molecule in VASP, after a rough start in RPBE (4 atoms): 26 s on 8 vCPUs (AMD EPYC).", "HSE06-D3(BJ) single point of a molecule in VASP, after a rough start in RPBE (4 atoms): 36 s on 8 vCPUs (AMD EPYC).", "rev-vdW-DF2 single point in VASP, after a rough start in RPBE, 4 runs (128 to 132 atoms): 597 to 996 s each on 16 vCPUs (AMD EPYC, Intel Xeon).", "RPBE single point in VASP, after a rough start in RPBE, 4 runs (128 to 132 atoms): 534 to 2,104 s each on 16 vCPUs (AMD EPYC, Intel Xeon).", "HSE06-D3(BJ) single point in VASP, after a rough start in RPBE, 4 runs (128 to 132 atoms): 1,227 to 1,754 s each on 32 vCPUs (AMD EPYC, Intel Xeon).", "r²SCAN+rVV10 force constants by finite differences in VASP, 4 runs (128 to 132 atoms): 10,269 to 17,755 s each on 32 vCPUs (AMD EPYC, Intel Xeon).", "r²SCAN+rVV10 force constants by finite differences in VASP (4 atoms): 555 s on 8 vCPUs (AMD EPYC)."]}